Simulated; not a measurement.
{"formula": "Fe2V2O7", "space_group": "C2/m", "property": "orbital make-up of the electronic states", "method": {"name": "r²SCAN+U (U = 2.5 eV on Fe and 1 eV on V), with Löwdin's projections of the states", "program": "our DFT code", "known_error": "In our tests on eleven compounds of Cr to Ni, VASP's U, which acts on other orbitals than our DFT code's, gave the d states 1 to 9 points more of the valence edge, in one made the lowest empty state another band's, and moved the d states' centre up by up to 0.4 eV and the anion's p down by up to 0.6 in the five where those were compared, while another choice of orbitals often changes a share by 10 to 60% of itself."}, "notes": ["Our DFT code projects the states on free atoms' orbitals, made orthogonal by Löwdin's method, and our own script averages over energy, so counts and shares are approximate.", "A shell's centre is the mean energy of the middle 80% of its filled states, over all its element's atoms, and its marks are the means around their 10% and 90% points. Its count includes its share of the bonds, so a formally empty shell has one too.", "What a shell has below the lowest energy that is counted, as in the 2s bands of N, O and F, is left out, so its count can be short.", "Energies are from the valence-band top, and states are counted down to −12 eV. A shell may have gaps between its marks, so its centre is a mean and needn't be a level. Weight in a distant band can pull a mark far out, and the centre too.", "The U lowers the filled states of the shell that it acts on and raises the empty ones, so these figures depend on its size.", "The shares of the highest filled and the lowest empty state are means over any states that are degenerate with them. Those within 0.3 eV can differ, since a flatter band nearby can outweigh that state.", "The rest of the states lies in shells that aren't named, such as most elements' outer s, or in no orbital, as between the atoms. Most metals' empty p shells aren't projected on, so their neighbours' counts and shares take in part of that weight.", "The remaining notes are on the crystal's structure and ground state.", "In our tests on oxides, the gap in r²SCAN with a U missed measured ones by 0.5 eV on average, and was about as often too wide as too narrow.", "r²SCAN+U can choose the wrong magnetic order, or give one to a crystal that really has none."], "caution": "The crystal's structure or ground state is in some doubt; see the notes after the results.", "values": {"filled_shells": {"Fe 3d": {"electrons_per_atom": 6.1, "centre_eV": -3.66, "lower_mark_eV": -6.4, "upper_mark_eV": -0.5}, "V 3d": {"electrons_per_atom": 2.9, "centre_eV": -5.31, "lower_mark_eV": -6.7, "upper_mark_eV": -2.8}, "O 2p": {"electrons_per_atom": 4.9, "centre_eV": -4.43, "lower_mark_eV": -6.5, "upper_mark_eV": -2.3}}, "shares_within_0.3_eV_of_the_valence_band_top_percent": {"Fe 3d": 87, "O 2p": 9, "V 3d": 4, "the rest": 1}, "shares_within_0.3_eV_of_the_conduction_band_bottom_percent": {"V 3d": 75, "O 2p": 17, "Fe 3d": 3, "the rest": 4}, "shares_of_the_highest_filled_state_percent": {"Fe 3d": 86, "O 2p": 11, "V 3d": 3}, "shares_of_the_lowest_empty_state_percent": {"V 3d": 76, "O 2p": 14, "Fe 3d": 3, "the rest": 7}}, "structure": {"cell": {"a": 6.413, "b": 8.747, "c": 4.919, "beta": 101.21}, "sites": [["Fe", "4g", 0, 0.3106, 0], ["V", "4i", 0.2467, 0, 0.398], ["O", "2c", 0, 0, 0.5], ["O", "4i", 0.4161, 0, 0.7201], ["O", "8j", 0.2367, 0.1638, 0.2061]], "relaxed_in": "r²SCAN+U (U = 2.5 eV on Fe and 1 eV on V)", "starting_structure": "a calculated one from the Open Quantum Materials Database"}, "ground_state": {"method": "r²SCAN+U", "program": "our DFT code", "energy_above_hull_meV_per_atom": 33, "magnetic_order": "antiferromagnetic"}, "notes_on_the_results": {"notes": ["The remaining notes are on the crystal's structure and ground state.", "The crystal's relaxation began in space group P1 with 11 atoms in the primitive cell, and ended within 0.03 Å of the higher symmetry of space group C2/m.", "The electrons with a U may settle in several states, and this is the lowest that a search found in this cell."]}, "run_times": {"this_property": ["Our DFT code, r²SCAN+U single point with density of states (22 atoms, 108 k-points, 726-point k-mesh for the density of states, spin-polarised): 4.1 min on 16 vCPUs (AMD EPYC)."]}}